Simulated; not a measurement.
{"formula": "Hg4TeSeS2", "space_group": "I-42m", "property": "Seebeck coefficient against doping and temperature", "of": {"carriers": "holes"}, "method": {"name": "Boltzmann equation at a constant relaxation time, on r²SCAN's bands with spin–orbit coupling and without rVV10", "program": "The DFT code and BoltzTraP2 26.3.1", "known_error": "In our tests on six undoped semimetals at 300 K, it had the wrong sign in four, and missed the measured coefficients by 9 to 177 μV/K. In later tests with the DFT code on ScAs and WSi₂, whose bands overlap by over 1 eV, it had the right signs, and missed their small coefficients by up to 7 μV/K. In our tests on 18 doped crystals with gaps under 1 eV in r²SCAN, it missed 76 measured coefficients by 24 μV/K in the median, and nine in ten by under 100."}, "notes": ["BoltzTraP2 interpolated the bands from 163 k-points that symmetry leaves distinct, and misses further points near the edges by about 1 meV.", "The undoped values hang on the gap, and the coefficient above all on the assumption that electrons and holes have the same relaxation time.", "Each mass is that of one parabolic band with as many holes and the same conductivity or Seebeck coefficient. Those are of the holes alone, and count the undoped crystal's own among them.", "The values without an axis are for grains of all orientations side by side.", "While one sign of carrier conducts, the coefficient depends on how the relaxation time changes with energy, and not on its length. The second set of values has scattering in proportion to the density of states, which in doped crystals missed measurements by more, nearly always falling short, and sometimes had the wrong sign.", "Doping only moves the Fermi level in the static crystal's bands, which is crude at 10²¹ per cm³. Phonon drag and polarons are left out, and whether the crystal can be so doped or so heated isn't calculated."], "caution": "Some of these results are doubtful; see the notes after them.", "structure": {"cell": {"a": 6.117, "c": 12.222}, "sites": [["Hg", "8i", 0.2406, 0.2406, 0.3649], ["Te", "2a", 0, 0, 0], ["Se", "2b", 0, 0, 0.5], ["S", "4d", 0, 0.5, 0.25]], "relaxed_in": "r²SCAN+rVV10", "starting_structure": "a calculated one from the Alexandria database"}, "values": {"net_doping_per_cm3": [1e+18, 1e+19, 1e+20, 1e+21], "seebeck_coefficient_microvolt_per_K": {"300 K": [-42, 109, 122, 50], "600 K": [-44, 8, 182, 93], "900 K": [-36, -11, 169, 127]}, "seebeck_coefficient_with_scattering_by_density_of_states_microvolt_per_K": {"300 K": [-122, -148, 32, 25], "600 K": [-90, -107, -110, 39], "900 K": [-74, -83, -123, 27]}, "seebeck_coefficient_by_axis_microvolt_per_K": {"a": {"300 K": [-48, 106, 124, 50], "600 K": [-42, 10, 184, 94], "900 K": [-32, -6, 173, 130]}, "c": {"300 K": [-29, 115, 117, 49], "600 K": [-49, 4, 178, 90], "900 K": [-46, -21, 161, 121]}}, "conductivity_over_relaxation_time_1e18_per_ohm_m_s": {"300 K": [0.72, 0.74, 3.9, 34], "600 K": [2.1, 1.9, 4.0, 34], "900 K": [3.9, 3.7, 4.8, 33]}, "conductivity_over_relaxation_time_by_axis_1e18_per_ohm_m_s": {"a": {"300 K": [0.75, 0.74, 4.1, 36], "600 K": [2.2, 2.0, 4.2, 36], "900 K": [4.0, 3.8, 5.0, 35]}, "c": {"300 K": [0.65, 0.73, 3.6, 30], "600 K": [2.0, 1.8, 3.7, 30], "900 K": [3.7, 3.5, 4.3, 29]}}, "undoped_seebeck_coefficient_microvolt_per_K": {"300 K": -60, "600 K": -49, "900 K": -39}, "undoped_seebeck_coefficient_with_scattering_by_density_of_states_microvolt_per_K": {"300 K": -115, "600 K": -87, "900 K": -73}, "undoped_seebeck_coefficient_by_axis_microvolt_per_K": {"a": {"300 K": -64, "600 K": -47, "900 K": -35}, "c": {"300 K": -49, "600 K": -54, "900 K": -48}}, "undoped_conductivity_over_relaxation_time_1e18_per_ohm_m_s": {"300 K": 0.76, "600 K": 2.1, "900 K": 3.9}, "undoped_conductivity_over_relaxation_time_by_axis_1e18_per_ohm_m_s": {"a": {"300 K": 0.8, "600 K": 2.2, "900 K": 4.0}, "c": {"300 K": 0.68, "600 K": 2.0, "900 K": 3.7}}, "undoped_carriers_of_each_sign_per_cm3": {"300 K": 2.8e+18, "600 K": 9.4e+18, "900 K": 2e+19}, "fermi_level_below_the_valence_band_top_eV": {"300 K": [-0.04, 0.0, 0.08, 0.29], "600 K": [-0.09, -0.06, 0.05, 0.28], "900 K": [-0.14, -0.12, 0.0, 0.26]}, "conductivity_mass_in_electron_masses": {"300 K": [0.6, 0.62, 0.72, 0.83], "600 K": [0.72, 0.72, 0.76, 0.84], "900 K": [0.78, 0.78, 0.79, 0.86]}, "seebeck_mass_in_electron_masses": {"300 K": [0.81, 0.84, 1.0, 1.7], "600 K": [1.1, 1.1, 1.2, 1.7], "900 K": [1.3, 1.3, 1.4, 1.6]}, "highest_power_factor_over_relaxation_time_1e10_W_per_m_K2_s": {"300 K": 8.6, "600 K": 29, "900 K": 53}, "doping_at_that_power_factor_per_cm3": {"300 K": 9e+20, "600 K": 1e+21, "900 K": 1e+21}, "seebeck_coefficient_at_that_power_factor_microvolt_per_K": {"300 K": 53, "600 K": 93, "900 K": 127}, "with_a_coefficient_of_at_least_100_microvolt_per_K": {"highest_power_factor_over_relaxation_time_1e10_W_per_m_K2_s": {"300 K": 6.0, "600 K": 29}, "doping_at_that_power_factor_per_cm3": {"300 K": 2e+20, "600 K": 8e+20}, "seebeck_coefficient_at_that_power_factor_microvolt_per_K": {"300 K": 100, "600 K": 101}}, "gap_of_these_bands_eV": 0.01}, "ground_state": {"method": "r²SCAN+rVV10", "program": "dft", "energy_above_hull_meV_per_atom": 45, "magnetic_order": "none"}, "notes_on_the_results": {"notes": ["The undoped crystal's own electrons and holes change the coefficient by 10 μV/K or more up to 10¹⁹ per cm³ at 300 K, up to 10²⁰ at 600 K and up to 10²⁰ at 900 K, and the second set's often at heavier doping and lower temperature too. Those values, of which some even have their sign reversed, hang on the gap, and on giving electrons and holes the same relaxation time. r²SCAN usually makes a gap too narrow.", "The bands have next to no gap or overlap, against a gap or overlap of under 0.05 eV without spin–orbit coupling. A narrow gap or an overlap can change much with the method, and these results with it.", "Within 0.3 eV of their top, the valence bands have maxima at a point near k = (0.01, 0, 0.1) (2 valleys), at a point near k = (0.04, 0, 0.13) (one valley, with one spin, 0.21 eV lower) and at a point near k = (0, 0, 0.11) (2 valleys, with one spin, 0.21 eV lower). Here k is in the reciprocal axes of the conventional cell. Valleys with a barrier of under 15 meV between them count as one. Where the coupling parts the spins, a valley that is named for a point may lie beside it.", "If the real crystal has a gap, even HSE06 may leave it too narrow or closed, since the structure was relaxed without one, which can move the bonds that set it.", "The highest power factor is sought among the dopings of 10¹⁷ to 10²¹ per cm³ that give the coefficient the carriers' own sign, and leave the Fermi level within 0.5 eV of the gap. At 600 and 900 K it is still rising at one of those limits. At 300 and 600 K its coefficient is under 100 μV/K in size, so the carriers' own conduction of heat would leave a poor thermoelectric.", "The remaining notes are on the crystal's structure and ground state.", "The ground state's bands, in r²SCAN+rVV10, touch or overlap only slightly, and that functional can close a real gap."]}, "run_times": {"this_property": ["r²SCAN single point, 2 runs (8 atoms): 9 s (36 k-points) and 28 s (392 k-points) on 4 vCPUs (AMD EPYC).", "r²SCAN single point with band energies, 2 runs (8 atoms, 200 k-points): 15 s (bands at 112 k-points) and 16 s (bands at 301 k-points) on 16 vCPUs (AMD EPYC).", "r²SCAN single point with band energies (8 atoms, 200 k-points, bands at 3 k-points): 13 s on 4 vCPUs (AMD EPYC).", "r²SCAN+SOC single point with band energies, 4 runs (8 atoms, 245 k-points): from 24 s (bands at 19 k-points) to 46 s (bands at 71 k-points) on 16 vCPUs (AMD EPYC), summing to 2.3 min.", "BoltzTraP2, band interpolation and Boltzmann transport (8 atoms, 8 bands, 163 irreducible k-points): 8 s on 4 vCPUs (AMD EPYC).", "BoltzTraP2, band interpolation and search for valleys (8 atoms, 8 bands, 163 irreducible k-points): 9 s on 4 vCPUs (AMD EPYC).", "Together these used 50 vCPU-minutes."]}}